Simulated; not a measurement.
{"subject": "A step of wet etching: the Ge–Ge bond of Ge(SiH₃)₂(OH)–GeH₃, attacked in water by OH⁻, with 3 further water molecules", "context": "The cluster is a free molecule that stands for one site of SiGe, with no lattice to hold it. The etchant is met in TMAH, KOH and ammonia baths. Clusters and etchants are crossed systematically, so this needn't be a workable etch, and one step's rate isn't a film's etch rate.", "cluster_smiles": "[OH][Ge:1]([SiH3])([SiH3])[GeH3:2]", "etchant_smiles": "[OH-:3]", "numbered_atoms": "1 is the centre, 2 leaves it, and 3 or an atom like it attacks. Protons on N, O, S and halogens are free to move, so the names are of the starting forms.", "total_charge": -1, "method": {"search": "A learned potential (OrbMol-v2), with a correction for the solvent that we fitted to DFT, searched at random for the complexes, intermediates and saddles, with protons passing directly or by way of the other molecules. It kept only paths on which the named etchant breaks the named bond, though a water may bind the centre too, and which leave the cluster's other bonds whole. So an attack by another of the molecules, on another bond or on a capping group may be faster. Most of that search ran on a quicker network that we taught to copy the potential, which then refined the lowest. All structures are closed shells, so no path by way of radicals, or of the solid's own electrons and holes, was searched.", "structures_and_vibrations": "B3LYP-D4 in PySCF, in a C-PCM continuum of water with SMD's radii (but at least 2 Å for metals), then converged the lowest candidates, followed each saddle downhill to both its ends by relaxations in short steps, and gave the vibrations, by differences of its forces. Its basis is def2-SVP on H to F, and def2-TZVP on heavier atoms without the main groups' f functions, with diffuse functions on N, chalcogens and halogens. Every structure, vibration and energy here is from DFT or beyond. ", "energies": "Final energies are single points by PySCF, in the def2-TZVPD basis with density fitting, in SMD's continuum of water at 25 °C, with SMD18's radii for Br and I and at least 2 Å for each metal. Elements past Kr have def2's scalar-relativistic core potentials, and there is no other relativity, no spin–orbit coupling and no counterpoise correction. The second continuum is C-PCM, with 1.2 times the van der Waals radii (1.32 Å for H, and at least 2.4 Å for metals) and no surface tensions. The values in a vacuum are on the same structures. There most ions with two or more negative charges don't bind their last electrons, which only the basis holds in. CCSD(T) is a composite estimate of its basis limit in a vacuum, with ωB97M-V's solvation energy added: Hartree–Fock in quadruple zeta, MP2's correlation extrapolated from triple and quadruple zeta (both by PySCF), and Psi4's DLPNO-CCSD(T) less its local MP2 in triple zeta, with its normal cut-offs, but for a tight one on pairs and looser ones on triples. The bases are jun-cc-pV(n+d)Z for H, B to F and Al to Cl, cc-pwCVnZ for the d block, and aug-cc-pwCVnZ less its highest diffuse shell for the heavier p block, with core potentials from Cu on. The d block's outer cores and the heavier p block's d shells are correlated, and other cores are frozen. On 14 small reactions of ours, the local approximation was 0.014 eV (0.6% of their mean size) from canonical CCSD(T) on average, and at most 0.04 eV (3%), and bound every complex a little too weakly.", "charges_and_bond_orders": "Charges, Wiberg's bond orders (both in intrinsic atomic orbitals) and frontier levels are ωB97M-V's in SMD. Atoms are numbered by their lines in that point's own structure, and angles are in degrees.", "free_energies": "A free energy adds to each method's energy the zero-point and thermal terms of a rigid rotor and harmonic oscillator, with Grimme's free-rotor entropy for soft modes, at 1 mol/L. Each state is the lowest arrangement that was found for it, with no symmetry number or entropy of conformers, so values are for one bond. Changes of conformer and of hydrogen bonds, the moves of protons away from an intermediate's centre or within the reactants' and products' complexes, and a metal's uptake of water are all taken to be fast.", "barriers_and_rates": "The barrier is the largest rise in free energy along the path, from the separate reactants, their complex, or any intermediate that is reached before that rise's top. B3LYP-D4, with estimated thermal terms, judges which minima off the path are so reached. But where such a minimum seemed deep enough to raise the barrier, and its way in lay within about 30 kJ/mol of that top, ωB97M-V at 25 °C settles it for all methods. Every method's barrier is along the path that is lowest by ωB97M-V, which needn't be its own lowest. Rates are Eyring's, with no tunnelling or recrossing. The continuum is that of pure water at 25 °C at every temperature, which is a rough stand-in for a hot or concentrated bath, and its own entropy is counted in the energy. Bringing molecules together costs a gas's entropy here, so a barrier from the separate reactants probably grows too fast with temperature, by roughly 15 kJ/mol in 100 K, and these rates give no reliable activation energy."}, "known_errors": "These calculations missed their check against measurements, in every method. On 31 measured rates of molecules in water, ωB97M-V's barriers are 13 kJ/mol (17%) off on average, which is over a hundredfold in rate. It orders 49 of 53 clearly different pairs of molecules' rates rightly, but its differences are about as far off as the measured ones are large. Against 19 etch rates of Si, Ge and their compounds, each taken as one site's barrier, it's 27 kJ/mol (30%) off, and orders only 16 of 21 clear pairs rightly, so it doesn't predict selectivities. Its 22 activation energies are 30 kJ/mol (51%) too low on average. No molecule tested an oxidation, fluoride's attack on Si, or any bond of Si or Ge but Si–O, and nothing tested HfO₂, ZrO₂, a low-k film or any III–V compound but AlN. For bonds of Ge, ωB97M-V rightly makes SiGe slower than Si in TMAH, but with a barrier 40 kJ/mol (46%) too high. That of Ge in H₂O₂ is 57 (83%) too high, which wrongly makes it slower than Si there, though it really etches far faster. Water's own path also runs in such a bath, so a barrier above water's doesn't mean that this etchant slows the step. In our own tests, three new searches in place of the one, with an earlier and less thorough way of following them up, moved 102 barriers by 4 kJ/mol (6%) on average, 13 of them by over 10, and by at most 26. Converging and vibrating the structures again in a triple-zeta basis on every atom moved 21 smaller cases' barriers by 1.2 kJ/mol (1.4%) on average, and by at most 4. The forces leave out the grid's response. Adding it, on a finer grid, moved 34 structures' free energies by 0.3 kJ/mol on average (0.4% of a typical barrier), and by at most 3.", "separate_reactants": {"about": "The zero of every level is the cluster alone at 1 mol/L, and the etchant together with its waters at 1 mol/L, each in the continuum.", "cluster": {"centre": "Ge2", "centre's_charge": 0.37, "centre's_neighbours": [{"atoms": "Ge2–Ge5", "group": "GeH₃, which leaves", "length_ang": 2.45, "bond_order": 0.95, "charge": 0.27}, {"atoms": "Ge2–O1", "group": "OH", "length_ang": 1.852, "bond_order": 0.73, "charge": -0.89, "hydrogen_bonds_accepted": 0, "angle_from_the_leaving_atom": 108}, {"atoms": "Ge2–Si3", "group": "SiH₃", "length_ang": 2.397, "bond_order": 0.97, "charge": 0.44, "angle_from_the_leaving_atom": 113}, {"atoms": "Ge2–Si4", "group": "SiH₃", "length_ang": 2.404, "bond_order": 0.96, "charge": 0.42, "angle_from_the_leaving_atom": 113}], "highest_filled_eV": -9.115, "lowest_empty_eV": 0.834}, "etchant_with_its_waters": {"molecules": "OH⁻ + 3 H₂O", "highest_filled_eV": -9.85}}, "mechanism": "associative: the centre takes a new group, and the bond breaks afterwards", "lowest_path_found": [{"point": "the reactants' complex", "molecules": "Ge₂Si₂H₉O⁻ + 4 H₂O", "free_energy_at_25_C_kJ_per_mol": {"ωB97M-V": 11.9, "PBE0-D3(BJ)": 6.6, "r²SCAN-D4": 2.7, "LC-ωPBE-D3(BJ)": 12.3, "ωB97M-V in C-PCM": 10.8}, "energy_without_thermal_terms_by_ωB97M-V_kJ_per_mol": -54.4, "centre": "Ge2", "centre's_charge": 0.38, "centre's_neighbours": [{"atoms": "Ge2–Ge5", "group": "GeH₃, which leaves", "length_ang": 2.454, "bond_order": 0.94, "charge": 0.23}, {"atoms": "Ge2–O1", "group": "O", "length_ang": 1.793, "bond_order": 0.86, "charge": -0.95, "hydrogen_bonds_accepted": 3, "angle_from_the_leaving_atom": 107}, {"atoms": "Ge2–Si3", "group": "SiH₃", "length_ang": 2.403, "bond_order": 0.95, "charge": 0.4, "angle_from_the_leaving_atom": 111}, {"atoms": "Ge2–Si4", "group": "SiH₃", "length_ang": 2.405, "bond_order": 0.95, "charge": 0.39, "angle_from_the_leaving_atom": 110}]}, {"point": "saddle 1", "what": "Between the two ends of its descents, Ge2–O9 forms and H26 moves from O9 to O8.", "unstable_mode_per_cm": "757i", "that_mode_mostly_changes": ["O8–H26", "O9–H26"], "free_energy_at_25_C_kJ_per_mol": {"ωB97M-V": 30.5, "PBE0-D3(BJ)": 34.8, "r²SCAN-D4": 26.8, "LC-ωPBE-D3(BJ)": 34.8, "ωB97M-V in C-PCM": 28.8}, "energy_without_thermal_terms_by_ωB97M-V_kJ_per_mol": -30.1, "centre": "Ge2", "centre's_charge": 0.37, "centre's_neighbours": [{"atoms": "Ge2–Ge5", "group": "GeH₃, which leaves", "length_ang": 2.447, "bond_order": 0.96, "charge": 0.26}, {"atoms": "Ge2–O1", "group": "OH", "length_ang": 1.885, "bond_order": 0.66, "charge": -0.92, "hydrogen_bonds_accepted": 0, "angle_from_the_leaving_atom": 104}, {"atoms": "Ge2–Si3", "group": "SiH₃", "length_ang": 2.392, "bond_order": 0.96, "charge": 0.43, "angle_from_the_leaving_atom": 114}, {"atoms": "Ge2–Si4", "group": "SiH₃", "length_ang": 2.385, "bond_order": 0.98, "charge": 0.45, "angle_from_the_leaving_atom": 115}, {"atoms": "Ge2–O9", "group": "OH₂", "length_ang": 2.739, "bond_order": 0.1, "charge": -0.83, "hydrogen_bonds_accepted": 1, "angle_from_the_leaving_atom": 81}], "other_changing_bonds": [{"atoms": "O8–H26", "length_ang": 1.253, "bond_order": 0.4}, {"atoms": "O9–H26", "length_ang": 1.178, "bond_order": 0.47}]}, {"point": "intermediate 1", "what": "an adduct", "molecules": "Ge₂Si₂H₁₁O₂⁻ + 3 H₂O", "free_energy_at_25_C_kJ_per_mol": {"ωB97M-V": 28.2, "PBE0-D3(BJ)": 35.8, "r²SCAN-D4": 29.9, "LC-ωPBE-D3(BJ)": 34.2, "ωB97M-V in C-PCM": 28.6}, "energy_without_thermal_terms_by_ωB97M-V_kJ_per_mol": -39.1, "centre": "Ge2", "centre's_charge": 0.38, "centre's_neighbours": [{"atoms": "Ge2–Ge5", "group": "GeH₃, which leaves", "length_ang": 2.44, "bond_order": 0.96, "charge": 0.25}, {"atoms": "Ge2–O1", "group": "OH", "length_ang": 2.05, "bond_order": 0.44, "charge": -0.92, "hydrogen_bonds_accepted": 1, "angle_from_the_leaving_atom": 93}, {"atoms": "Ge2–Si3", "group": "SiH₃", "length_ang": 2.39, "bond_order": 0.96, "charge": 0.42, "angle_from_the_leaving_atom": 120}, {"atoms": "Ge2–Si4", "group": "SiH₃", "length_ang": 2.392, "bond_order": 0.97, "charge": 0.43, "angle_from_the_leaving_atom": 119}, {"atoms": "Ge2–O6", "group": "OH", "length_ang": 2.163, "bond_order": 0.35, "charge": -0.87, "hydrogen_bonds_accepted": 2, "angle_from_the_leaving_atom": 89}]}, {"point": "saddle 2", "what": "Between the two ends of its descents, Ge2–Ge5 breaks.", "unstable_mode_per_cm": "59i", "that_mode_mostly_changes": ["Ge2–Ge5"], "free_energy_at_25_C_kJ_per_mol": {"ωB97M-V": 64.1, "PBE0-D3(BJ)": 72.8, "r²SCAN-D4": 69.2, "LC-ωPBE-D3(BJ)": 85.7, "ωB97M-V in C-PCM": 55.5}, "energy_without_thermal_terms_by_ωB97M-V_kJ_per_mol": -4.3, "centre": "Ge2", "centre's_charge": 0.82, "centre's_neighbours": [{"atoms": "Ge2–Ge5", "group": "GeH₃, which leaves", "length_ang": 3.683, "bond_order": 0.08, "charge": -0.4}, {"atoms": "Ge2–O1", "group": "OH", "length_ang": 1.844, "bond_order": 0.72, "charge": -0.84, "hydrogen_bonds_accepted": 1, "angle_from_the_leaving_atom": 160}, {"atoms": "Ge2–Si3", "group": "SiH₃", "length_ang": 2.407, "bond_order": 0.94, "charge": 0.42, "angle_from_the_leaving_atom": 90}, {"atoms": "Ge2–Si4", "group": "SiH₃", "length_ang": 2.4, "bond_order": 0.94, "charge": 0.4, "angle_from_the_leaving_atom": 72}, {"atoms": "Ge2–O6", "group": "OH", "length_ang": 1.84, "bond_order": 0.69, "charge": -0.85, "hydrogen_bonds_accepted": 1, "angle_from_the_leaving_atom": 67}], "other_imaginary_modes_counted_as_real_per_cm": ["17i"]}, {"point": "intermediate 2", "what": "an intermediate with the bond broken and a new group on the centre", "molecules": "GeSi₂H₈O₂ + GeH₃⁻ + 3 H₂O", "free_energy_at_25_C_kJ_per_mol": {"ωB97M-V": 57.6, "PBE0-D3(BJ)": 64.0, "r²SCAN-D4": 58.7, "LC-ωPBE-D3(BJ)": 78.4, "ωB97M-V in C-PCM": 46.8}, "energy_without_thermal_terms_by_ωB97M-V_kJ_per_mol": -11.1, "centre": "Ge2", "centre's_charge": 0.81, "centre's_neighbours": [{"atoms": "Ge2–Ge5", "group": "GeH₃, which leaves", "length_ang": 4.19, "bond_order": 0, "charge": -0.38}, {"atoms": "Ge2–O1", "group": "OH", "length_ang": 1.828, "bond_order": 0.74, "charge": -0.86, "hydrogen_bonds_accepted": 1, "angle_from_the_leaving_atom": 94}, {"atoms": "Ge2–Si3", "group": "SiH₃", "length_ang": 2.402, "bond_order": 0.95, "charge": 0.42, "angle_from_the_leaving_atom": 67}, {"atoms": "Ge2–Si4", "group": "SiH₃", "length_ang": 2.401, "bond_order": 0.95, "charge": 0.42, "angle_from_the_leaving_atom": 150}, {"atoms": "Ge2–O7", "group": "OH", "length_ang": 1.829, "bond_order": 0.74, "charge": -0.85, "hydrogen_bonds_accepted": 1, "angle_from_the_leaving_atom": 51}]}, {"point": "saddle 3", "what": "Between the two ends of its descents, H10 moves from O1 to Ge5.", "unstable_mode_per_cm": "1337i", "that_mode_mostly_changes": ["O1–H10", "Ge5–H10"], "free_energy_at_25_C_kJ_per_mol": {"ωB97M-V": 84.7, "PBE0-D3(BJ)": 83.3, "r²SCAN-D4": 68.2, "LC-ωPBE-D3(BJ)": 93.9, "ωB97M-V in C-PCM": 72.9}, "energy_without_thermal_terms_by_ωB97M-V_kJ_per_mol": 33.7, "centre": "Ge2", "centre's_charge": 0.83, "centre's_neighbours": [{"atoms": "Ge2–Ge5", "group": "GeH₄, which leaves", "length_ang": 4.133, "bond_order": 0, "charge": -0.05}, {"atoms": "Ge2–O1", "group": "O", "length_ang": 1.793, "bond_order": 0.83, "charge": -0.91, "hydrogen_bonds_accepted": 3, "angle_from_the_leaving_atom": 44}, {"atoms": "Ge2–Si3", "group": "SiH₃", "length_ang": 2.405, "bond_order": 0.94, "charge": 0.39, "angle_from_the_leaving_atom": 70}, {"atoms": "Ge2–Si4", "group": "SiH₃", "length_ang": 2.407, "bond_order": 0.93, "charge": 0.38, "angle_from_the_leaving_atom": 144}, {"atoms": "Ge2–O8", "group": "OH", "length_ang": 1.834, "bond_order": 0.73, "charge": -0.92, "hydrogen_bonds_accepted": 0, "angle_from_the_leaving_atom": 102}], "other_changing_bonds": [{"atoms": "O1–H10", "length_ang": 1.324, "bond_order": 0.32}, {"atoms": "Ge5–H10", "length_ang": 1.776, "bond_order": 0.62}]}, {"point": "the products' complex", "molecules": "GeSi₂H₇O₂⁻ + GeH₄ + 3 H₂O", "free_energy_at_25_C_kJ_per_mol": {"ωB97M-V": 19.1, "PBE0-D3(BJ)": 32.3, "r²SCAN-D4": 18.3, "LC-ωPBE-D3(BJ)": 24.0, "ωB97M-V in C-PCM": 22.2}, "energy_without_thermal_terms_by_ωB97M-V_kJ_per_mol": -39.7, "centre": "Ge2", "centre's_charge": 0.84, "centre's_neighbours": [{"atoms": "Ge2–Ge5", "group": "GeH₄, which leaves", "length_ang": 4.152, "bond_order": 0, "charge": 0.38}, {"atoms": "Ge2–O1", "group": "OH", "length_ang": 1.871, "bond_order": 0.66, "charge": -0.87, "hydrogen_bonds_accepted": 1}, {"atoms": "Ge2–Si3", "group": "SiH₃", "length_ang": 2.412, "bond_order": 0.93, "charge": 0.38}, {"atoms": "Ge2–Si4", "group": "SiH₃", "length_ang": 2.414, "bond_order": 0.93, "charge": 0.36}, {"atoms": "Ge2–O8", "group": "O", "length_ang": 1.755, "bond_order": 0.95, "charge": -1.01, "hydrogen_bonds_accepted": 2}]}], "barrier": {"at_25_C_kJ_per_mol": {"ωB97M-V": 84.7, "PBE0-D3(BJ)": 83.3, "r²SCAN-D4": 69.2, "LC-ωPBE-D3(BJ)": 93.9, "ωB97M-V in C-PCM": 72.9}, "range_over_the_methods_kJ_per_mol": 24.7, "that_range_as_percent_of_ωB97M-V's_barrier": 29, "by_ωB97M-V_it_runs": "from the separate reactants to saddle 3", "its_parts_by_ωB97M-V_kJ_per_mol": {"energy_in_a_vacuum": -41.8, "the_continuum": 75.5, "zero_point_energy": -2.9, "thermal_enthalpy": -0.7, "minus_T_times_entropy": 54.6}, "the_same_rise_by_the_structures'_B3LYP-D4_kJ_per_mol": 88.3}, "rates": [{"celsius": 25, "barrier_by_ωB97M-V_kJ_per_mol": 84.7, "log10_of_the_rate_per_second_with_1_mol_per_L_of_etchant": {"ωB97M-V": -2.0, "PBE0-D3(BJ)": -1.8, "r²SCAN-D4": 0.7, "LC-ωPBE-D3(BJ)": -3.7, "ωB97M-V in C-PCM": 0.0}, "log10_of_the_dilute_rate_constant_from_the_separate_reactants_by_ωB97M-V_L_per_mol_s": -2.0}, {"celsius": 80, "barrier_by_ωB97M-V_kJ_per_mol": 94.9, "log10_of_the_rate_per_second_with_1_mol_per_L_of_etchant": {"ωB97M-V": -1.2, "PBE0-D3(BJ)": -1.0, "r²SCAN-D4": 1.1, "LC-ωPBE-D3(BJ)": -2.5, "ωB97M-V in C-PCM": 0.6}}], "net_reaction": {"about": "That bond's reaction with the neutral reagent, between separate molecules in the continuum with no explicit water, each at 1 mol/L but for water, which is pure. Against eight measured equilibria, ωB97M-V's net reactions are 28 kJ/mol (109%) too favourable for the four in which HF replaces a borate's OH, and 6 (47%) off on average for the rest.", "smiles": "O + [OH][Ge]([SiH3])([SiH3])[GeH3] >> [GeH4] + [OH][Ge]([OH])([SiH3])[SiH3]", "free_energy_at_25_C_kJ_per_mol": {"ωB97M-V": -8.3, "PBE0-D3(BJ)": 5.2, "r²SCAN-D4": -6.6, "LC-ωPBE-D3(BJ)": -2.9, "CCSD(T)": -1.5, "ωB97M-V in C-PCM": -11.4}, "energy_without_thermal_terms_by_ωB97M-V_kJ_per_mol": 10.2}, "starts_in_the_search": 25739, "series": ["Ge(OH)–GeH₃, with SiH₃ or GeH₃ on the centre, in which what changes is the number of GeH₃ groups on the centre", "Ge(SiH₃)₂(OH)–GeH₃ with each etchant"], "structures_ang": {"the separate cluster": ["O 1.771 1.108 -0.641", "Ge 0.287 0.141 -0.099", "Si 0.921 -2.104 -0.653", "Si 0.048 0.493 2.266", "Ge -1.637 0.952 -1.382", "H 1.632 2.059 -0.512", "H 2.165 -2.480 0.067", "H -0.170 -3.029 -0.253", "H 1.152 -2.228 -2.116", "H 1.267 0.031 2.982", "H -0.153 1.938 2.547", "H -1.126 -0.265 2.771", "H -2.907 0.175 -0.982", "H -1.387 0.758 -2.891", "H -1.862 2.452 -1.104"], "the reactants' complex": ["O -0.467 0.318 -0.922", "Ge -0.221 -0.717 0.520", "Si -2.332 -1.685 1.140", "Si 0.678 0.615 2.311", "Ge 1.383 -2.467 -0.098", "O 1.150 3.595 -0.352", "O -0.973 -1.222 -2.989", "O 1.853 1.224 -1.686", "O -1.488 2.631 -0.346", "H -1.129 1.699 -0.559", "H -2.871 -2.519 0.032", "H -2.197 -2.546 2.347", "H -3.329 -0.620 1.439", "H 2.008 1.169 1.943", "H 0.845 -0.212 3.538", "H -0.224 1.752 2.641", "H 2.739 -1.843 -0.502", "H 1.648 -3.462 1.055", "H 0.866 -3.278 -1.310", "H 1.531 2.807 -0.799", "H -0.468 -2.025 -2.794", "H -0.790 -0.620 -2.197", "H 0.952 0.841 -1.403", "H 2.507 0.645 -1.268", "H 0.196 3.364 -0.282", "H -1.870 2.555 0.541"], "saddle 1": ["O 2.370 0.285 -2.740", "Ge 1.368 0.213 -1.145", "Si 1.561 2.385 -0.162", "Si 2.496 -1.542 0.013", "Ge -0.896 -0.331 -1.895", "O -1.216 -2.308 1.795", "O -3.535 -0.789 1.076", "O -1.922 1.225 1.563", "O 0.152 -0.011 1.299", "H 2.010 0.953 -3.342", "H 2.318 3.299 -1.064", "H 2.288 2.326 1.134", "H 0.223 2.986 0.071", "H 3.632 -2.053 -0.806", "H 1.580 -2.679 0.279", "H 3.049 -1.056 1.303", "H -0.891 -0.495 -3.432", "H -1.409 -1.647 -1.277", "H -1.897 0.790 -1.543", "H -0.619 -1.530 1.637", "H -2.098 -1.939 1.576", "H -3.581 -0.891 0.114", "H -1.948 1.909 0.880", "H -2.951 0.027 1.220", "H 0.745 0.245 2.020", "H -0.829 0.627 1.427"], "intermediate 1": ["O -1.111 1.944 1.027", "Ge -0.055 0.262 0.519", "Si 1.331 0.434 2.459", "Si 0.570 1.314 -1.537", "Ge -2.032 -1.167 0.562", "O 1.103 -1.436 -0.155", "O 0.026 -2.303 -2.415", "O -3.011 2.250 -0.808", "O 3.688 -0.856 -0.224", "H -1.560 1.804 1.874", "H 0.545 0.935 3.620", "H 2.439 1.401 2.224", "H 1.936 -0.869 2.842", "H 0.602 2.794 -1.390", "H 1.913 0.871 -1.996", "H -0.405 0.991 -2.613", "H -1.696 -2.611 1.001", "H -3.119 -0.621 1.518", "H -2.668 -1.256 -0.847", "H 1.002 -2.157 0.486", "H -0.910 -2.066 -2.340", "H 0.431 -1.984 -1.551", "H -3.172 1.355 -1.142", "H -2.308 2.131 -0.101", "H 2.706 -1.072 -0.206", "H 3.754 -0.086 -0.808"], "saddle 2": ["O 1.160 0.980 2.175", "Ge 1.167 0.023 0.598", "Si 3.316 -1.037 0.373", "Si 0.382 1.627 -1.007", "Ge -0.081 -1.827 -2.331", "O -0.085 -1.254 1.030", "O -3.423 -0.308 -1.143", "O -1.235 2.298 2.498", "O -2.495 0.012 1.457", "H 1.446 0.452 2.938", "H 4.283 -0.062 -0.193", "H 3.776 -1.459 1.722", "H 3.223 -2.220 -0.515", "H -1.080 1.504 -1.194", "H 0.698 2.991 -0.502", "H 1.087 1.418 -2.294", "H -1.395 -1.252 -3.054", "H -0.318 -3.334 -2.815", "H 0.903 -1.449 -3.531", "H -0.249 -1.716 0.174", "H -2.647 -0.593 -1.656", "H -3.079 -0.143 -0.233", "H -1.174 3.085 1.936", "H -0.343 1.875 2.442", "H -2.181 0.889 1.771", "H -1.657 -0.499 1.353"], "intermediate 2": ["O -0.489 0.682 1.433", "Ge 0.270 1.006 -0.198", "Si -1.544 1.824 -1.543", "Si 2.301 2.251 0.105", "Ge -1.860 -2.038 -2.133", "O 2.314 -1.931 1.051", "O 0.863 -0.610 -0.817", "O 1.481 -0.300 3.077", "O -2.676 -0.993 1.441", "H 0.188 0.365 2.083", "H -2.796 1.101 -1.219", "H -1.722 3.270 -1.246", "H -1.205 1.661 -2.977", "H 2.014 3.487 0.874", "H 3.282 1.418 0.844", "H 2.856 2.612 -1.224", "H -2.029 -3.551 -2.628", "H -3.086 -2.115 -1.098", "H -2.744 -1.408 -3.308", "H 3.245 -1.847 0.797", "H 0.109 -1.118 -1.239", "H 1.805 -1.493 0.318", "H 2.151 0.379 3.246", "H 1.881 -0.892 2.390", "H -1.883 -0.405 1.429", "H -2.724 -1.357 0.539"], "saddle 3": ["O -0.516 -0.536 0.220", "Ge 0.506 0.671 -0.623", "Si -0.063 0.794 -2.956", "Si 2.790 0.232 -0.004", "Ge -3.188 -1.069 -1.258", "O -0.440 -0.194 2.849", "O 0.689 -2.910 0.588", "O 0.044 2.330 0.009", "O 0.696 2.283 2.731", "H -1.663 -0.763 -0.400", "H -1.434 1.336 -3.134", "H 0.011 -0.559 -3.563", "H 0.899 1.684 -3.658", "H 3.309 -0.943 -0.751", "H 2.868 -0.051 1.452", "H 3.648 1.407 -0.312", "H -3.087 -1.534 -2.755", "H -4.144 -2.166 -0.666", "H -4.175 0.146 -1.393", "H -0.487 -0.357 1.857", "H 1.071 -2.851 1.475", "H 0.242 -2.028 0.448", "H 0.140 -0.892 3.189", "H 0.287 2.407 0.961", "H 0.342 1.365 2.853", "H 1.655 2.200 2.838"], "the products' complex": ["O -1.614 -1.833 1.390", "Ge -0.915 -0.665 0.106", "Si -1.930 -1.291 -1.991", "Si -1.603 1.442 1.064", "Ge 1.540 2.248 -1.544", "O 1.863 -1.622 -2.212", "O -0.155 -1.135 3.693", "O 0.823 -0.909 0.067", "O 1.988 -0.080 2.213", "H -1.436 -2.758 1.157", "H -3.409 -1.148 -1.911", "H -1.433 -0.429 -3.093", "H -1.610 -2.708 -2.308", "H -1.753 2.470 0.002", "H -0.611 1.926 2.057", "H -2.917 1.277 1.742", "H 1.747 3.644 -2.164", "H 2.737 1.351 -1.904", "H 1.436 2.384 -0.016", "H 1.455 -1.335 -1.329", "H -0.711 -1.445 2.943", "H 0.624 -0.729 3.247", "H 0.246 1.632 -2.096", "H 2.129 -0.792 -2.633", "H 1.546 -0.383 1.339", "H 1.963 0.888 2.180"]}, "run_times": ["search by a learned potential (OrbMol-v2) plus a model of solvation, 3 runs (26 atoms): 628 to 1,095 s each on 32 vCPUs (AMD EPYC, Intel Xeon).", "convergence of saddles, with the descents to their ends, by B3LYP-D4 in C-PCM water, in PySCF, 11 runs (26 atoms): 581 to 2,137 s each on 8 vCPUs (AMD EPYC, Intel Xeon).", "relaxation of the lowest candidates by B3LYP-D4 in C-PCM water, in PySCF, 6 runs (15 to 26 atoms): 137 to 694 s each on 8 vCPUs (AMD EPYC, Intel Xeon).", "vibrations by B3LYP-D4 in C-PCM water, in PySCF, 9 runs (13 to 26 atoms): 110 to 1,112 s each on 16 vCPUs (AMD EPYC, Intel Xeon).", "def2-TZVPD single points in PySCF, in four functionals in SMD water, and in ωB97M-V also in C-PCM and a vacuum, 15 runs (3 to 26 atoms): 18 to 1,238 s each on 4 vCPUs (AMD EPYC, Intel Xeon).", "search by a learned potential (OrbMol-v2) plus a model of solvation, 3 runs (11 to 15 atoms): 35 to 298 s each on 16 vCPUs (AMD EPYC).", "relaxation of the lowest candidates by B3LYP-D4 in C-PCM water, in PySCF, 4 runs (3 to 13 atoms): 17 to 128 s each on 4 vCPUs (AMD EPYC).", "vibrations by B3LYP-D4 in C-PCM water, in PySCF, 3 runs (3 to 11 atoms): 7 to 101 s each on 4 vCPUs (AMD EPYC).", "search by a learned potential (OrbMol-v2) plus a model of solvation, 2 runs (3 to 5 atoms): 10 to 15 s each on 4 vCPUs (AMD EPYC)."]}